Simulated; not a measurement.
{"formula": "TlAgTe", "space_group": "Pnma", "property": "effective masses", "method": {"name": "r²SCAN+rVV10 without spin–orbit coupling or phonons, as the bare bands' conductivity masses, averaged over each edge's carriers at 300 K", "program": "The DFT code and BoltzTraP2 26.3.1", "known_error": "Without spin–orbit coupling, masses in compounds of Tl, Pb, Bi, Po or At can be far off, and in our tests on two lead chalcogenides were about four times the measured ones or more."}, "notes": ["A carrier's mass is the harmonic mean over directions.", "The distance to the next band is the least at one k-point, among the states within 0.1 eV of the edge.", "Spin–orbit coupling on its heavy atoms can change the masses markedly.", "Coordinates of k are in the reciprocal axes of the conventional cell.", "The remaining notes are on the crystal's structure and ground state.", "r²SCAN+rVV10 puts Cu's and Ag's filled d levels too high, so such a compound's gap is typically 0.6 to 1.1 eV too narrow, and can close.", "With spin–orbit coupling a gap in r²SCAN+rVV10 is usually too narrow, so it needn't be nearer the real one than the gap without."], "values": {"electron_mass_mₑ": 0.23, "electron_masses_by_direction_mₑ": {"along a": 0.2, "along c": 0.24, "along b": 0.26}, "electron_density_of_states_mass_mₑ": 0.69, "effective_density_of_conduction_states_at_300_K_per_cm3": 1.4e+19, "conduction_bottom_at": "near k = (0, 0.47, 0.43)", "distance_to_the_next_conduction_band_eV": 0.0, "hole_mass_mₑ": 0.62, "hole_masses_by_direction_mₑ": {"along c": 0.43, "along b": 0.66, "along a": 1.0}, "hole_density_of_states_mass_mₑ": 1.2, "effective_density_of_valence_states_at_300_K_per_cm3": 3.1e+19, "valence_top_at": "near k = (0.21, 0, 0)", "distance_to_the_next_valence_band_eV": 0.1}, "structure": {"cell": {"a": 8.696, "b": 4.885, "c": 7.823}, "sites": [["Tl", "4c", 0.0144, 0.25, 0.1761], ["Ag", "4c", 0.335, 0.25, 0.916], ["Te", "4c", 0.1842, 0.25, 0.6013]], "relaxed_in": "r²SCAN+rVV10", "starting_structure": "a measured one from the Crystallography Open Database"}, "ground_state": {"method": "r²SCAN+rVV10", "program": "dft", "energy_above_hull_meV_per_atom": 0, "magnetic_order": "none"}, "run_times": {"this_property": ["r²SCAN+rVV10 single point with band energies, 6 runs (12 atoms, 72 k-points): from 15 s (bands at 40 k-points) to 26 s (bands at 249 k-points) on 16 vCPUs (AMD EPYC), summing to 2.0 min.", "r²SCAN+rVV10 single point with band energies (12 atoms, 72 k-points, bands at 2 k-points): 13 s on 4 vCPUs (AMD EPYC).", "BoltzTraP2, band interpolation and Boltzmann transport (12 atoms, 6 bands, 747 irreducible k-points): 18 s on 4 vCPUs (AMD EPYC).", "Together these used 34 vCPU-minutes."]}}